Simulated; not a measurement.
{"formula": "YRuGe2", "space_group": "Immm", "property": "Mössbauer parameters", "of": {"nucleus": "99Ru"}, "method": {"name": "r²SCAN", "program": "dft", "known_error": "In our tests its isomer shifts missed 11 measured ones by 0.06 mm/s on average, of a range of 1.9."}, "notes": ["The parameters are for atoms at rest. Velocities are for the γ ray of 89.4 keV. The coupling is eQVzz, for the excited level's tabulated quadrupole moment Q of +231 mb (Stone, IAEA, INDC(NDS)-0833, 2021).", "The isomer shift is against Ru metal, from the density at the nucleus by a straight line that is fitted to the measured shifts of 11 sites. Four of those are complex ions, which we calculated in salts of our own choice. We haven't compared this nucleus's calculated couplings with measured ones."], "values": {"sites": {"Ru": {"isomer_shift_mm_per_s": -0.29, "quadrupole_coupling_mm_per_s": -0.65, "Vzz_1e21_V_per_m2": -8.33, "asymmetry": 0.1, "Vzz_axis": "towards a neighbouring Ge"}}}, "structure": {"cell": {"a": 4.214, "b": 9.005, "c": 15.943}, "sites": [["Y", "4g", 0, 0.2434, 0], ["Y", "4i", 0, 0, 0.2088], ["Ru", "8l", 0, 0.249, 0.3567], ["Ge", "4i", 0, 0, 0.4194], ["Ge", "4j", 0.5, 0, 0.0781], ["Ge", "8l", 0, 0.3416, 0.2003]], "relaxed_in": "r²SCAN", "starting_structure": "a calculated one from the Alexandria database"}, "ground_state": {"method": "r²SCAN", "program": "dft", "energy_above_hull_meV_per_atom": 58, "magnetic_order": "none"}, "notes_on_the_results": {"notes": ["By Löwdin's projections, Ru's d orbitals hold 7.53 electrons, and dxy + dx²−y² − (dxz + dyz)/2 − dz² is +0.02, with z along the axis of Vzz. These counts move charge from anions to cations, so they compare only between sites with like neighbours, and to about 0.03 electron. A positive imbalance makes Vzz more positive, but uneven p orbitals, which aren't counted, often outweigh it."]}, "run_times": {"this_property": ["r²SCAN single point with electric field gradients, 2 runs (16 atoms): 21 s (288 k-points) and 41 s (640 k-points) on 16 vCPUs (Intel Xeon).", "r²SCAN single point (16 atoms, 288 k-points): 23 s on 16 vCPUs (Intel Xeon).", "Together these used 23 vCPU-minutes."]}}